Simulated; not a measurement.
{"fragment": "Al(C2H5)3", "formula": "AlC6H15", "covered_by": "Ru*, 24 in the cell, or 22.3 a nm²", "face": "RuAl(100)", "about": "Part of a network of reactions for the thermal atomic layer deposition of RuAl on itself. The slab was cut from the crystal at rev-vdW-DF2's lattice (a = 2.993 Å), and is 8.8 Å thick, with its lowest 57% of atoms held and Al outermost. In rev-vdW-DF2 it had the lowest surface energy of 8 endings of 5 low-index faces that aren't polar, each in its smallest cell, at chemical potentials midway between those of the film's equilibria with its two neighbouring solids. In rev-vdW-DF2's tests of this slab with Cl, CO and an adatom, a finer k-mesh than the energies' moved an energy of adsorption by up to 0.02 eV (0.9%), a wider cell (where the site was the same) by 0.02 eV (0.9%), and more held layers by 0.02 eV (1.2%), where the percentages are of those energies' mean size.", "method": "Plane-wave PAW DFT in our DFT code. rev-vdW-DF2 made the structures and vibrations, from starts that learned potentials proposed, and r²SCAN+rVV10, optB88-vdW and RPBE are single points on those structures. optB88-vdW is close kin to rev-vdW-DF2, so their agreement shows little. RPBE has no dispersion, so it binds large fragments too weakly, to the slab and to each other. A star marks what is adsorbed. Energies are electronic, with no zero-point energy unless they say so. PET-MAD ran with D3 dispersion. The slab is Al48Ru36, with its lowest 48 atoms held, in a cell of 1.07 nm² by 30 Å, with a dipole correction. Its k-mesh is 2×2 shifted for structures and 3×3 for energies, which are extrapolated from a Gaussian smearing of 0.2 eV. Each energy had a search for lower electronic states. rev-vdW-DF2's also tested for a magnet, and the other methods have spin only where it found one. In a bond or a structure the slab's atoms are marked (s) and the layer's (l), and z is from the slab's highest atom under the layer alone. Atoms count as bonded within 1.22 times the sum of their covalent radii plus 0.1 Å, and hollows of different stacking aren't told apart. The layer serves as the surface. Its atoms stay near their places in the lowest arrangement found in which all touch the slab, and none of the slab's moves by over about 1.8 Å. Each energy is taken against that layer alone. Whatever the equation names is added to the whole layer. Whether such a layer would form, or last at a process's temperature, isn't tested here.", "the_layer_alone_in_rev-vdW-DF2": {"copies_by_their_bonds": {"Ru to 4 Al and 1 Ru": 12, "Ru to 1 Al": 12}, "contacts_of_bonding_length_between_copies": {"Ru–Ru": 96}}, "known_errors": ["Against 9 binding energies of H, O and small molecules on Ru, Rh and Ir, derived from measurements, the mean absolute error was 0.33 eV (29% of the mean size) in rev-vdW-DF2, 0.49 (43%) in r²SCAN+rVV10, 0.33 (29%) in optB88-vdW and 0.29 (25%) in RPBE. In rev-vdW-DF2, all of them were too strong. RPBE's error is mostly that of NH₃ and two alkanes, which it binds too weakly or not at all. In rev-vdW-DF2, 7 differences between them of over 0.2 eV (0.61 on average) were 25% off, and 100% had the right sign. So rev-vdW-DF2 missed our pass mark (0.2 eV and 25%, with differences under 50% off and 85% right in sign). Trends between faces are barely tested. No measured case had a halogen, a precursor or a large ligand, or was on Mo or a compound.", "In all 26 whole reactions that were checked against tabulated enthalpies (of metal halides, carbonyls and RuO₄), all four methods put the way from the gaseous precursor to the film too far uphill, by a mean 1.6 to 1.9 eV a molecule (47% to 57% of the mean size). Their spread doesn't show this error, and how it's shared among the steps is unknown.", "That check is of clean faces. Among spectators only two values were checked, water's binding among O on Ru and CO's barrier to burning among O on Rh (with 0.44 of a layer, against the measured 0.5), and the mean absolute error was 0.18 eV (20% of the mean size) in rev-vdW-DF2, 0.33 (37%) in r²SCAN+rVV10, 0.18 (21%) in optB88-vdW and 0.27 (30%) in RPBE. These are too few for a pass.", "A lower arrangement may exist. A fragment that is no step's reactant has seldom had such a start.", "Of 161 random states and tops on covered faces, a search twice as long from another seed found one lower by over 0.1 eV for 29 (18%), by 1.12 eV at most, and only a higher one for 25. It found one for 1 of the 2 that had none.", "In 14 random cases with no spin in the narrower cells, VASP's r²SCAN+rVV10 gave the saddles' heights over their two ends within 0.008 eV of this program's on average (1.0% of their mean size), and 0.04 eV at worst."], "search": "The learned potential PET-MAD relaxed 112 starts, and then 96 changes to the lowest. The starts brought the free molecule down onto the layer, and as that could bond its centre to the surface, 72 more were docked. Another learned potential relaxed the lowest again, with more starts. DFT relaxed 6 of the proposed structures.", "outcome": "No minimum was found in which it and the layer both stay whole. In rev-vdW-DF2 the lowest of the starts that broke gave Al* + 3 C2H5*.", "run_times": ["a search for a fragment's layers with the learned potential PET-MAD (109 atoms): 1,472 s on 16 vCPUs (AMD EPYC).", "anneals by molecular dynamics, and relaxations with a learned potential, and not DFT (108 atoms): 94 s on one shared H100.", "relaxations with a learned potential, and not DFT, 2 runs (108 to 130 atoms): 1 to 76 s each on one shared H100.", "rev-vdW-DF2 relaxation of a slab in our DFT code, 9 runs (108 to 130 atoms): 149 to 4,213 s each on 16 vCPUs (AMD EPYC, Intel Xeon).", "rev-vdW-DF2 single point on a slab in our DFT code, with a search for lower electronic states, 2 runs (108 atoms): 185 to 198 s each on 32 vCPUs (AMD EPYC).", "a search for a fragment's poses with the learned potential PET-MAD (130 atoms): 3,562 s on 16 vCPUs (Intel Xeon).", "r²SCAN+rVV10 single point on a slab in our DFT code, with a search for lower electronic states (108 atoms): 306 s on 32 vCPUs (Intel Xeon).", "optB88-vdW single point on a slab in our DFT code, with a search for lower electronic states (108 atoms): 135 s on 32 vCPUs (AMD EPYC).", "RPBE single point on a slab in our DFT code, with a search for lower electronic states (108 atoms): 267 s on 32 vCPUs (AMD EPYC).", "rev-vdW-DF2 single point on a slab in our DFT code, with a search for lower electronic states (108 atoms): 555 s on 16 vCPUs (Intel Xeon)."]}